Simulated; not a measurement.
{"formula": "BiCoRhO6", "space_group": "P312", "property": "plasma frequency and Fermi velocity", "method": {"name": "r²SCAN+U (U = 2.3 eV on Co)", "program": "The DFT code and BoltzTraP2 26.3.1", "known_error": "In our tests on 28 metals, its plasma frequencies missed the measured ones by 13% in the median and were mostly too high, most of all in the magnets Fe and FeSn, at 1.7 and 2.6 times the measured."}, "notes": ["BoltzTraP2 interpolated the bands from 252 irreducible k-points. The sums over the Fermi surface are at 300 K, without spin–orbit coupling. The plasma frequency is Drude's, unscreened. All electrons are taken to have one mean free path λ, which isn't calculated. Correlations that make electrons heavier are left out.", "These figures depend on the U, and this method can leave a real Mott insulator metallic.", "These are the figures of the magnetic order that is given, and can change much with that order.", "The remaining notes are on the crystal's structure and ground state.", "The magnetic orders were compared without spin–orbit coupling, which is strong on Rh, and can change which is lowest.", "r²SCAN+U can choose the wrong magnetic order, or give one to a crystal that really has none."], "caution": "The crystal's structure or ground state is in some doubt; see the notes after the results.", "values": {"plasma_frequency_eV": 2.08, "rms_fermi_velocity_1e5_m_per_s": 2.27, "resistivity_times_mean_free_path_1e-16_ohm_m2": 30.3, "lowest_plasma_frequency_eV": 1.57, "highest_plasma_frequency_eV": 2.85, "resistivity_times_mean_free_path_along_best_axis_1e-16_ohm_m2": 16.2, "resistivity_times_mean_free_path_along_worst_axis_1e-16_ohm_m2": 53.6, "spin_polarisation_of_current_percent": 19}, "structure": {"cell": {"a": 5.031, "c": 4.634}, "sites": [["Bi", "1a", 0, 0, 0], ["Co", "1d", "1/3", "2/3", 0.5], ["Rh", "1f", "2/3", "1/3", 0.5], ["O", "6l", 0.0086, 0.372, 0.2732]], "relaxed_in": "r²SCAN+U (U = 2.3 eV on Co)", "starting_structure": "a calculated one from the Alexandria database"}, "ground_state": {"method": "r²SCAN+U", "program": "dft", "energy_above_hull_meV_per_atom": 67, "magnetic_order": "ferromagnetic"}, "notes_on_the_results": {"notes": ["The plasma frequency is 1.57 eV in the ab plane and 2.85 along c, with a root mean square of 2.08.", "The resistivity times λ is 53.6 × 10⁻¹⁶ Ω m² in the ab plane and 16.2 along c, with a harmonic mean of 30.3.", "The mean plasma frequency is 1.61 eV for the majority spin and 1.33 eV for the minority spin, which add in squares. In these sums the two spins have 0.09 and 0.28 states per eV and atom, with root-mean-square velocities of 3.58 and 1.66 × 10⁵ m/s. With one relaxation time, the current's spin polarisation is 19%, in favour of the majority spin.", "The remaining notes are on the crystal's structure and ground state.", "The crystal comes out as a metal with its U, which suits insulators: a U favours moments, and an order of charges or orbitals that would open a gap can be missed."]}, "run_times": {"this_property": ["r²SCAN+U single point with band energies, 3 runs (9 atoms, 1,100 k-points, spin-polarised): from 18 s (bands at 252 k-points) to 39 s (bands at 320 k-points) on 16 vCPUs, summing to 92 s.", "BoltzTraP2, band interpolation and Boltzmann transport, 2 runs (9 atoms, 6 bands): 6 s (100 irreducible k-points) and 7 s (252 irreducible k-points) on 4 vCPUs (Intel Xeon).", "Together these used 25 vCPU-minutes."]}}